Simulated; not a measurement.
{"formula": "Fe2PtO6", "space_group": "Pnnm", "property": "magnetic moments under pressure", "method": {"name": "r²SCAN+U (U = 2.5 eV on Fe), from cells of slightly less and more volume with the shape and atoms relaxed, at 0 K", "program": "dft", "known_error": "In our tests of r²SCAN on three strongly magnetic metals, the net moment's fall with pressure was within 12% of the measured one in two of them, but three times too small in YFe₂, and in 29 crystals whose d ln m/d ln V was 1 or more, another meta-GGA found no magnetic order in half, and typically differed by a factor of two in the rest."}, "notes": ["The values leave out spin–orbit coupling.", "The remaining notes are on the crystal's structure and ground state.", "r²SCAN+U can choose the wrong magnetic order, or give one to a crystal that really has none."], "caution": "The crystal's structure or ground state is in some doubt; see the notes after the results.", "structure": {"cell": {"a": 4.49, "b": 5.178, "c": 8.356}, "sites": [["Fe", "4e", 0, 0, 0.1894], ["Pt", "2c", 0, 0.5, 0], ["O", "4g", 0.2014, 0.1634, 0], ["O", "8h", 0.2432, 0.6695, 0.166]], "relaxed_in": "r²SCAN+U (U = 2.5 eV on Fe)", "starting_structure": "a calculated one from the Alexandria database"}, "values": {"log_moment_slope_with_log_volume": 0.4, "hydrostatic_bulk_modulus_GPa": 107}, "ground_state": {"method": "r²SCAN+U", "program": "dft", "energy_above_hull_meV_per_atom": 120, "magnetic_order": "antiferromagnetic"}, "notes_on_the_results": {"notes": ["With 2% less and more volume (steps of 0.02 in ln V), and the shape and atoms relaxed, in the same magnetic order, the pressure changes by +2.24 and −2.03 GPa, which is a bulk modulus of 107 GPa. Each 1% of volume changes a by 0.75%, b by 0.11% and c by 0.14%.", "The integral of the spin density's size, which is 0.96 μB per atom, changes by −0.83% when squeezed and by +0.78% when stretched, so d ln m/d ln V is 0.40.", "The remaining notes are on the crystal's structure and ground state.", "The crystal comes out as a metal with its U, which suits insulators: a U favours moments, and an order of charges or orbitals that would open a gap can be missed."]}, "run_times": {"this_property": ["r²SCAN+U relaxation in a fixed cell, 6 runs (18 atoms, 448 k-points, spin-polarised): from 51 s (1 step) to 2.3 min (4 steps) on 16 vCPUs (AMD EPYC), summing to 9.0 min."]}}